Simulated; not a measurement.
{"series": "N on the O site of amorphous Al₂SiO₅ in a stack of Al₂SiO₅ on GaN(0001), by its depth at interface 2, the N face, (000-1), of GaN under Al₂SiO₅", "what_changes": "its depth, and with it the local bonds and strain, and the potential of any built-in field, which in a glass is an accident of this small cell", "about": "These values are gathered from the members' own records, and the series may have further members that aren't given here. A pair of members is compared in the methods that have both. The methods disagree on it if two put it in opposite orders, each by more than any stated margin, and it's otherwise too close to tell if one is within that margin. Signs are counted likewise. A percentage is null where the mean size is within the margin. Agreement between methods doesn't show that they're right.", "quantities": [{"quantity": "the level +5/+4, in eV over the valence edge of GaN", "methods_and_checks": ["Plane-wave PAW DFT, with waves that fade out about a cutoff of 510 eV and end at 561, the one k-point (¼, ¼, ¼) and 0.01 eV of Gaussian smearing. The meta-GGA r²SCAN and the screened hybrid HSE06 each relaxed all the atoms, at a fixed lattice. Each cell is a periodic stack of 200 to 350 atoms or so, and a charge's images are corrected for in a model of layered dielectrics. Each charge has the lowest form that a search found near that site with the charge kept at the defect. Where a level lies outside the stack's gap, one of its charges is only metastable, and may lie several eV over a form that gives its carrier to the bands. A layer's band edges are calculated apart, in the same functional on a k-mesh, and lined up by the potential at its inner atoms. They are the bulk material's, and lack a thin layer's confinement, though a monolayer's are those of the lone sheet. A crystal's have r²SCAN's shift from spin–orbit coupling, which nothing else has, and a glass's lie in the tails of its bands. Against 10 measured levels of dangling bonds at Si and SiC under SiO₂, HSE06 was 0.58 eV off on average (28% of the gap). That failed our check, as it did no better between like cases than predicting no change. On Si its +1/0 levels were on average 0.31 eV too low (28%), and its 0/−1 levels 0.13 eV too high (12%). On SiC those of a C adatom over a second-layer C, which may not be the measured centre, were 2.01 eV too high (62%). On the hollow site, which was tried afterwards, its +1/0 level was 0.43 eV too low (13%), and its 0/−1 level 0.92 eV too high (28%). Against 46 measured levels of main-group defects in bulk crystals, placed in the middle of such stacks' channels, HSE06 gave a value for 43, and was 0.13 eV off on average (7% of the gap). That missed our marks, but beat predicting no change between like cases. Against 24 measured levels of transition metals placed likewise, HSE06 was 0.18 eV off on average (13% of the gap). That passed our check. Against 9 measured levels in insulators, which are less surely assigned, HSE06 gave a value for 7, and was 0.54 eV off on average (8% of the insulator's calculated gap), mostly too low. That missed our marks, but beat predicting no change between like cases. Against 36 measured valence offsets at insulators, HSE06 was 0.73 eV off on average (36% of their size), mostly too low. That missed our marks, but beat predicting no change between like cases. HSE06's isotropic hyperfine couplings were a median of 22% from 9 measured ones. That missed our marks, but beat predicting no change between like cases."], "members": [{"member": "5.0 Å into the amorphous Al₂SiO₅ from interface 2, the N face, (000-1), of GaN under Al₂SiO₅ (at O216, which was bonded to three Al)", "note": "In HSE06 these atoms have left their sites in the clean stack, by up to 3.3 Å: in charge +5 and +4, N276 and O225; in charge +3, O225; in charge −1, Al174. The energies and levels of such a charge include that rearrangement. In HSE06's charge +5 and +4 the stack has rebonded well beyond the defect, and an atom over 5 Å away has moved by over 1 Å. Its energy and levels include that rearrangement. In a cell of twice the area, charge −1 relaxed to other bonds, which is part of its change there. In HSE06's charge +5 and +4 the atoms that have moved or rebonded reach nearly or right across the cell, so that form may need its own periodic images. ", "HSE06": -0.4, "TASK": -0.85}, {"member": "1.1 Å into the amorphous Al₂SiO₅ from interface 2, the N face, (000-1), of GaN under Al₂SiO₅ (at O273, which was bonded to two Al and one Si)", "note": "In HSE06 these atoms have left their sites in the clean stack, by up to 1.9 Å: in charge +5, +4 and +3, N276, Al177 and Al243; in charge +2, Al177 and Al243. The energies and levels of such a charge include that rearrangement. In HSE06's charge +5, +4, +3 and +2 the stack has rebonded well beyond the defect, and an atom over 5 Å away has moved by over 1 Å. Its energy and levels include that rearrangement."}]}, {"quantity": "the level +4/+3, in eV over the valence edge of GaN", "methods_and_checks": ["Plane-wave PAW DFT, with waves that fade out about a cutoff of 510 eV and end at 561, the one k-point (¼, ¼, ¼) and 0.01 eV of Gaussian smearing. The meta-GGA r²SCAN and the screened hybrid HSE06 each relaxed all the atoms, at a fixed lattice. Each cell is a periodic stack of 200 to 350 atoms or so, and a charge's images are corrected for in a model of layered dielectrics. Each charge has the lowest form that a search found near that site with the charge kept at the defect. Where a level lies outside the stack's gap, one of its charges is only metastable, and may lie several eV over a form that gives its carrier to the bands. A layer's band edges are calculated apart, in the same functional on a k-mesh, and lined up by the potential at its inner atoms. They are the bulk material's, and lack a thin layer's confinement, though a monolayer's are those of the lone sheet. A crystal's have r²SCAN's shift from spin–orbit coupling, which nothing else has, and a glass's lie in the tails of its bands. Against 10 measured levels of dangling bonds at Si and SiC under SiO₂, HSE06 was 0.58 eV off on average (28% of the gap). That failed our check, as it did no better between like cases than predicting no change. On Si its +1/0 levels were on average 0.31 eV too low (28%), and its 0/−1 levels 0.13 eV too high (12%). On SiC those of a C adatom over a second-layer C, which may not be the measured centre, were 2.01 eV too high (62%). On the hollow site, which was tried afterwards, its +1/0 level was 0.43 eV too low (13%), and its 0/−1 level 0.92 eV too high (28%). Against 46 measured levels of main-group defects in bulk crystals, placed in the middle of such stacks' channels, HSE06 gave a value for 43, and was 0.13 eV off on average (7% of the gap). That missed our marks, but beat predicting no change between like cases. Against 24 measured levels of transition metals placed likewise, HSE06 was 0.18 eV off on average (13% of the gap). That passed our check. Against 9 measured levels in insulators, which are less surely assigned, HSE06 gave a value for 7, and was 0.54 eV off on average (8% of the insulator's calculated gap), mostly too low. That missed our marks, but beat predicting no change between like cases. Against 36 measured valence offsets at insulators, HSE06 was 0.73 eV off on average (36% of their size), mostly too low. That missed our marks, but beat predicting no change between like cases. HSE06's isotropic hyperfine couplings were a median of 22% from 9 measured ones. That missed our marks, but beat predicting no change between like cases."], "members": [{"member": "5.0 Å into the amorphous Al₂SiO₅ from interface 2, the N face, (000-1), of GaN under Al₂SiO₅ (at O216, which was bonded to three Al)", "note": "In HSE06 these two charges are never the lowest together. In HSE06 these atoms have left their sites in the clean stack, by up to 3.3 Å: in charge +5 and +4, N276 and O225; in charge +3, O225; in charge −1, Al174. The energies and levels of such a charge include that rearrangement. In HSE06's charge +5 and +4 the stack has rebonded well beyond the defect, and an atom over 5 Å away has moved by over 1 Å. Its energy and levels include that rearrangement. In a cell of twice the area, charge −1 relaxed to other bonds, which is part of its change there. In HSE06's charge +5 and +4 the atoms that have moved or rebonded reach nearly or right across the cell, so that form may need its own periodic images. ", "HSE06": 1.35, "HISS": 1.76, "TASK": 0.98}, {"member": "1.1 Å into the amorphous Al₂SiO₅ from interface 2, the N face, (000-1), of GaN under Al₂SiO₅ (at O273, which was bonded to two Al and one Si)", "note": "In HSE06 these atoms have left their sites in the clean stack, by up to 1.9 Å: in charge +5, +4 and +3, N276, Al177 and Al243; in charge +2, Al177 and Al243. The energies and levels of such a charge include that rearrangement. In HSE06's charge +5, +4, +3 and +2 the stack has rebonded well beyond the defect, and an atom over 5 Å away has moved by over 1 Å. Its energy and levels include that rearrangement.", "HISS": 0.95, "TASK": 0.01, "r²SCAN": 0.03}]}, {"quantity": "the level +3/+2, in eV over the valence edge of GaN", "methods_and_checks": ["Plane-wave PAW DFT, with waves that fade out about a cutoff of 510 eV and end at 561, the one k-point (¼, ¼, ¼) and 0.01 eV of Gaussian smearing. The meta-GGA r²SCAN and the screened hybrid HSE06 each relaxed all the atoms, at a fixed lattice. Each cell is a periodic stack of 200 to 350 atoms or so, and a charge's images are corrected for in a model of layered dielectrics. Each charge has the lowest form that a search found near that site with the charge kept at the defect. Where a level lies outside the stack's gap, one of its charges is only metastable, and may lie several eV over a form that gives its carrier to the bands. A layer's band edges are calculated apart, in the same functional on a k-mesh, and lined up by the potential at its inner atoms. They are the bulk material's, and lack a thin layer's confinement, though a monolayer's are those of the lone sheet. A crystal's have r²SCAN's shift from spin–orbit coupling, which nothing else has, and a glass's lie in the tails of its bands. Against 10 measured levels of dangling bonds at Si and SiC under SiO₂, HSE06 was 0.58 eV off on average (28% of the gap). That failed our check, as it did no better between like cases than predicting no change. On Si its +1/0 levels were on average 0.31 eV too low (28%), and its 0/−1 levels 0.13 eV too high (12%). On SiC those of a C adatom over a second-layer C, which may not be the measured centre, were 2.01 eV too high (62%). On the hollow site, which was tried afterwards, its +1/0 level was 0.43 eV too low (13%), and its 0/−1 level 0.92 eV too high (28%). Against 46 measured levels of main-group defects in bulk crystals, placed in the middle of such stacks' channels, HSE06 gave a value for 43, and was 0.13 eV off on average (7% of the gap). That missed our marks, but beat predicting no change between like cases. Against 24 measured levels of transition metals placed likewise, HSE06 was 0.18 eV off on average (13% of the gap). That passed our check. Against 9 measured levels in insulators, which are less surely assigned, HSE06 gave a value for 7, and was 0.54 eV off on average (8% of the insulator's calculated gap), mostly too low. That missed our marks, but beat predicting no change between like cases. Against 36 measured valence offsets at insulators, HSE06 was 0.73 eV off on average (36% of their size), mostly too low. That missed our marks, but beat predicting no change between like cases. HSE06's isotropic hyperfine couplings were a median of 22% from 9 measured ones. That missed our marks, but beat predicting no change between like cases."], "members": [{"member": "5.0 Å into the amorphous Al₂SiO₅ from interface 2, the N face, (000-1), of GaN under Al₂SiO₅ (at O216, which was bonded to three Al)", "note": "In HSE06 these two charges are never the lowest together. In HSE06 these atoms have left their sites in the clean stack, by up to 3.3 Å: in charge +5 and +4, N276 and O225; in charge +3, O225; in charge −1, Al174. The energies and levels of such a charge include that rearrangement. In HSE06's charge +5 and +4 the stack has rebonded well beyond the defect, and an atom over 5 Å away has moved by over 1 Å. Its energy and levels include that rearrangement. In a cell of twice the area, charge −1 relaxed to other bonds, which is part of its change there. In HSE06's charge +5 and +4 the atoms that have moved or rebonded reach nearly or right across the cell, so that form may need its own periodic images. ", "HSE06": -0.09, "HISS": 0.16, "TASK": -0.63}, {"member": "2.4 Å into the amorphous Al₂SiO₅ from interface 2, the N face, (000-1), of GaN under Al₂SiO₅ (at O180, which was bonded to one Al and one Si)", "note": "In HSE06 these atoms have left their sites in the clean stack, by up to 1.7 Å: in charge −1, N276 and O273. The energies and levels of such a charge include that rearrangement. The starts as nitrite, in charge +5, lay too high to count or didn't keep that charge at the defect, in HSE06 too. In a cell of twice the area, charge −1 relaxed to other bonds, which is part of its change there.", "HSE06": -0.7, "HISS": -0.56, "TASK": -1.53}, {"member": "1.7 Å into the amorphous Al₂SiO₅ from interface 2, the N face, (000-1), of GaN under Al₂SiO₅ (at O186, which was bonded to two Al and one Si)", "note": "In r²SCAN the search found a lower electronic state for charge +3, whose energy is given without a relaxation of its own. In HSE06's charge +3, +2 and +1 the stack has rebonded well beyond the defect, and an atom over 5 Å away has moved by over 1 Å. Its energy and levels include that rearrangement. In HSE06's charge +3, +2 and +1 the defect's rebonding has left Si275 short of a bond, about 4 Å away and 1.1 Å into the amorphous Al₂SiO₅ from interface 2, the N face, (000-1), of GaN under Al₂SiO₅. A carrier on such an atom counts as staying at the defect, but the place given and the model of the images don't follow it there. "}, {"member": "1.1 Å into the amorphous Al₂SiO₅ from interface 2, the N face, (000-1), of GaN under Al₂SiO₅ (at O273, which was bonded to two Al and one Si)", "note": "In HSE06 these atoms have left their sites in the clean stack, by up to 1.9 Å: in charge +5, +4 and +3, N276, Al177 and Al243; in charge +2, Al177 and Al243. The energies and levels of such a charge include that rearrangement. In HSE06's charge +5, +4, +3 and +2 the stack has rebonded well beyond the defect, and an atom over 5 Å away has moved by over 1 Å. Its energy and levels include that rearrangement.", "HSE06": 0.83, "HISS": 1.26, "r²SCAN": 0.18}]}, {"quantity": "the level +2/+1, in eV over the valence edge of GaN", "methods_and_checks": ["Plane-wave PAW DFT, with waves that fade out about a cutoff of 510 eV and end at 561, the one k-point (¼, ¼, ¼) and 0.01 eV of Gaussian smearing. The meta-GGA r²SCAN and the screened hybrid HSE06 each relaxed all the atoms, at a fixed lattice. Each cell is a periodic stack of 200 to 350 atoms or so, and a charge's images are corrected for in a model of layered dielectrics. Each charge has the lowest form that a search found near that site with the charge kept at the defect. Where a level lies outside the stack's gap, one of its charges is only metastable, and may lie several eV over a form that gives its carrier to the bands. A layer's band edges are calculated apart, in the same functional on a k-mesh, and lined up by the potential at its inner atoms. They are the bulk material's, and lack a thin layer's confinement, though a monolayer's are those of the lone sheet. A crystal's have r²SCAN's shift from spin–orbit coupling, which nothing else has, and a glass's lie in the tails of its bands. Against 10 measured levels of dangling bonds at Si and SiC under SiO₂, HSE06 was 0.58 eV off on average (28% of the gap). That failed our check, as it did no better between like cases than predicting no change. On Si its +1/0 levels were on average 0.31 eV too low (28%), and its 0/−1 levels 0.13 eV too high (12%). On SiC those of a C adatom over a second-layer C, which may not be the measured centre, were 2.01 eV too high (62%). On the hollow site, which was tried afterwards, its +1/0 level was 0.43 eV too low (13%), and its 0/−1 level 0.92 eV too high (28%). Against 46 measured levels of main-group defects in bulk crystals, placed in the middle of such stacks' channels, HSE06 gave a value for 43, and was 0.13 eV off on average (7% of the gap). That missed our marks, but beat predicting no change between like cases. Against 24 measured levels of transition metals placed likewise, HSE06 was 0.18 eV off on average (13% of the gap). That passed our check. Against 9 measured levels in insulators, which are less surely assigned, HSE06 gave a value for 7, and was 0.54 eV off on average (8% of the insulator's calculated gap), mostly too low. That missed our marks, but beat predicting no change between like cases. Against 36 measured valence offsets at insulators, HSE06 was 0.73 eV off on average (36% of their size), mostly too low. That missed our marks, but beat predicting no change between like cases. HSE06's isotropic hyperfine couplings were a median of 22% from 9 measured ones. That missed our marks, but beat predicting no change between like cases."], "members": [{"member": "5.0 Å into the amorphous Al₂SiO₅ from interface 2, the N face, (000-1), of GaN under Al₂SiO₅ (at O216, which was bonded to three Al)", "note": "In HSE06 these two charges are never the lowest together. In HSE06 these atoms have left their sites in the clean stack, by up to 3.3 Å: in charge +5 and +4, N276 and O225; in charge +3, O225; in charge −1, Al174. The energies and levels of such a charge include that rearrangement. In HSE06's charge +5 and +4 the stack has rebonded well beyond the defect, and an atom over 5 Å away has moved by over 1 Å. Its energy and levels include that rearrangement. In a cell of twice the area, charge −1 relaxed to other bonds, which is part of its change there. In HSE06's charge +5 and +4 the atoms that have moved or rebonded reach nearly or right across the cell, so that form may need its own periodic images. ", "HSE06": 0.42, "HISS": 0.92, "TASK": -0.34}, {"member": "2.4 Å into the amorphous Al₂SiO₅ from interface 2, the N face, (000-1), of GaN under Al₂SiO₅ (at O180, which was bonded to one Al and one Si)", "note": "In HSE06 these atoms have left their sites in the clean stack, by up to 1.7 Å: in charge −1, N276 and O273. The energies and levels of such a charge include that rearrangement. The starts as nitrite, in charge +5, lay too high to count or didn't keep that charge at the defect, in HSE06 too. In a cell of twice the area, charge −1 relaxed to other bonds, which is part of its change there.", "HSE06": 0.27, "HISS": 0.59, "TASK": -0.35, "r²SCAN": -0.28}, {"member": "1.7 Å into the amorphous Al₂SiO₅ from interface 2, the N face, (000-1), of GaN under Al₂SiO₅ (at O186, which was bonded to two Al and one Si)", "note": "In HSE06 these two charges are never the lowest together. In r²SCAN the search found a lower electronic state for charge +3, whose energy is given without a relaxation of its own. In HSE06's charge +3, +2 and +1 the stack has rebonded well beyond the defect, and an atom over 5 Å away has moved by over 1 Å. Its energy and levels include that rearrangement. In HSE06's charge +3, +2 and +1 the defect's rebonding has left Si275 short of a bond, about 4 Å away and 1.1 Å into the amorphous Al₂SiO₅ from interface 2, the N face, (000-1), of GaN under Al₂SiO₅. A carrier on such an atom counts as staying at the defect, but the place given and the model of the images don't follow it there. "}, {"member": "1.1 Å into the amorphous Al₂SiO₅ from interface 2, the N face, (000-1), of GaN under Al₂SiO₅ (at O273, which was bonded to two Al and one Si)", "note": "In HSE06 these atoms have left their sites in the clean stack, by up to 1.9 Å: in charge +5, +4 and +3, N276, Al177 and Al243; in charge +2, Al177 and Al243. The energies and levels of such a charge include that rearrangement. In HSE06's charge +5, +4, +3 and +2 the stack has rebonded well beyond the defect, and an atom over 5 Å away has moved by over 1 Å. Its energy and levels include that rearrangement."}]}, {"quantity": "the level +1/0, in eV over the valence edge of GaN", "methods_and_checks": ["Plane-wave PAW DFT, with waves that fade out about a cutoff of 510 eV and end at 561, the one k-point (¼, ¼, ¼) and 0.01 eV of Gaussian smearing. The meta-GGA r²SCAN and the screened hybrid HSE06 each relaxed all the atoms, at a fixed lattice. Each cell is a periodic stack of 200 to 350 atoms or so, and a charge's images are corrected for in a model of layered dielectrics. Each charge has the lowest form that a search found near that site with the charge kept at the defect. Where a level lies outside the stack's gap, one of its charges is only metastable, and may lie several eV over a form that gives its carrier to the bands. A layer's band edges are calculated apart, in the same functional on a k-mesh, and lined up by the potential at its inner atoms. They are the bulk material's, and lack a thin layer's confinement, though a monolayer's are those of the lone sheet. A crystal's have r²SCAN's shift from spin–orbit coupling, which nothing else has, and a glass's lie in the tails of its bands. Against 10 measured levels of dangling bonds at Si and SiC under SiO₂, HSE06 was 0.58 eV off on average (28% of the gap). That failed our check, as it did no better between like cases than predicting no change. On Si its +1/0 levels were on average 0.31 eV too low (28%), and its 0/−1 levels 0.13 eV too high (12%). On SiC those of a C adatom over a second-layer C, which may not be the measured centre, were 2.01 eV too high (62%). On the hollow site, which was tried afterwards, its +1/0 level was 0.43 eV too low (13%), and its 0/−1 level 0.92 eV too high (28%). Against 46 measured levels of main-group defects in bulk crystals, placed in the middle of such stacks' channels, HSE06 gave a value for 43, and was 0.13 eV off on average (7% of the gap). That missed our marks, but beat predicting no change between like cases. Against 24 measured levels of transition metals placed likewise, HSE06 was 0.18 eV off on average (13% of the gap). That passed our check. Against 9 measured levels in insulators, which are less surely assigned, HSE06 gave a value for 7, and was 0.54 eV off on average (8% of the insulator's calculated gap), mostly too low. That missed our marks, but beat predicting no change between like cases. Against 36 measured valence offsets at insulators, HSE06 was 0.73 eV off on average (36% of their size), mostly too low. That missed our marks, but beat predicting no change between like cases. HSE06's isotropic hyperfine couplings were a median of 22% from 9 measured ones. That missed our marks, but beat predicting no change between like cases."], "members": [{"member": "5.0 Å into the amorphous Al₂SiO₅ from interface 2, the N face, (000-1), of GaN under Al₂SiO₅ (at O216, which was bonded to three Al)", "note": "In HSE06 these atoms have left their sites in the clean stack, by up to 3.3 Å: in charge +5 and +4, N276 and O225; in charge +3, O225; in charge −1, Al174. The energies and levels of such a charge include that rearrangement. In HSE06's charge +5 and +4 the stack has rebonded well beyond the defect, and an atom over 5 Å away has moved by over 1 Å. Its energy and levels include that rearrangement. In a cell of twice the area, charge −1 relaxed to other bonds, which is part of its change there. In HSE06's charge +5 and +4 the atoms that have moved or rebonded reach nearly or right across the cell, so that form may need its own periodic images. ", "HSE06": 1.17, "HISS": 1.34, "r²SCAN": 0.42}, {"member": "2.4 Å into the amorphous Al₂SiO₅ from interface 2, the N face, (000-1), of GaN under Al₂SiO₅ (at O180, which was bonded to one Al and one Si)", "note": "In HSE06 these atoms have left their sites in the clean stack, by up to 1.7 Å: in charge −1, N276 and O273. The energies and levels of such a charge include that rearrangement. The starts as nitrite, in charge +5, lay too high to count or didn't keep that charge at the defect, in HSE06 too. In a cell of twice the area, charge −1 relaxed to other bonds, which is part of its change there.", "HSE06": 1.7, "HISS": 1.8, "r²SCAN": 0.92}, {"member": "1.7 Å into the amorphous Al₂SiO₅ from interface 2, the N face, (000-1), of GaN under Al₂SiO₅ (at O186, which was bonded to two Al and one Si)", "note": "In HSE06 these two charges are never the lowest together. In r²SCAN the search found a lower electronic state for charge +3, whose energy is given without a relaxation of its own. In HSE06's charge +3, +2 and +1 the stack has rebonded well beyond the defect, and an atom over 5 Å away has moved by over 1 Å. Its energy and levels include that rearrangement. In HSE06's charge +3, +2 and +1 the defect's rebonding has left Si275 short of a bond, about 4 Å away and 1.1 Å into the amorphous Al₂SiO₅ from interface 2, the N face, (000-1), of GaN under Al₂SiO₅. A carrier on such an atom counts as staying at the defect, but the place given and the model of the images don't follow it there. "}, {"member": "1.1 Å into the amorphous Al₂SiO₅ from interface 2, the N face, (000-1), of GaN under Al₂SiO₅ (at O273, which was bonded to two Al and one Si)", "note": "In HSE06 these atoms have left their sites in the clean stack, by up to 1.9 Å: in charge +5, +4 and +3, N276, Al177 and Al243; in charge +2, Al177 and Al243. The energies and levels of such a charge include that rearrangement. In HSE06's charge +5, +4, +3 and +2 the stack has rebonded well beyond the defect, and an atom over 5 Å away has moved by over 1 Å. Its energy and levels include that rearrangement.", "HSE06": 1.57, "HISS": 1.8, "TASK": 1.07, "r²SCAN": 0.87}]}, {"quantity": "the level 0/−1, in eV over the valence edge of GaN", "methods_and_checks": ["Plane-wave PAW DFT, with waves that fade out about a cutoff of 510 eV and end at 561, the one k-point (¼, ¼, ¼) and 0.01 eV of Gaussian smearing. The meta-GGA r²SCAN and the screened hybrid HSE06 each relaxed all the atoms, at a fixed lattice. Each cell is a periodic stack of 200 to 350 atoms or so, and a charge's images are corrected for in a model of layered dielectrics. Each charge has the lowest form that a search found near that site with the charge kept at the defect. Where a level lies outside the stack's gap, one of its charges is only metastable, and may lie several eV over a form that gives its carrier to the bands. A layer's band edges are calculated apart, in the same functional on a k-mesh, and lined up by the potential at its inner atoms. They are the bulk material's, and lack a thin layer's confinement, though a monolayer's are those of the lone sheet. A crystal's have r²SCAN's shift from spin–orbit coupling, which nothing else has, and a glass's lie in the tails of its bands. Against 10 measured levels of dangling bonds at Si and SiC under SiO₂, HSE06 was 0.58 eV off on average (28% of the gap). That failed our check, as it did no better between like cases than predicting no change. On Si its +1/0 levels were on average 0.31 eV too low (28%), and its 0/−1 levels 0.13 eV too high (12%). On SiC those of a C adatom over a second-layer C, which may not be the measured centre, were 2.01 eV too high (62%). On the hollow site, which was tried afterwards, its +1/0 level was 0.43 eV too low (13%), and its 0/−1 level 0.92 eV too high (28%). Against 46 measured levels of main-group defects in bulk crystals, placed in the middle of such stacks' channels, HSE06 gave a value for 43, and was 0.13 eV off on average (7% of the gap). That missed our marks, but beat predicting no change between like cases. Against 24 measured levels of transition metals placed likewise, HSE06 was 0.18 eV off on average (13% of the gap). That passed our check. Against 9 measured levels in insulators, which are less surely assigned, HSE06 gave a value for 7, and was 0.54 eV off on average (8% of the insulator's calculated gap), mostly too low. That missed our marks, but beat predicting no change between like cases. Against 36 measured valence offsets at insulators, HSE06 was 0.73 eV off on average (36% of their size), mostly too low. That missed our marks, but beat predicting no change between like cases. HSE06's isotropic hyperfine couplings were a median of 22% from 9 measured ones. That missed our marks, but beat predicting no change between like cases."], "members": [{"member": "5.0 Å into the amorphous Al₂SiO₅ from interface 2, the N face, (000-1), of GaN under Al₂SiO₅ (at O216, which was bonded to three Al)", "note": "In HSE06 these atoms have left their sites in the clean stack, by up to 3.3 Å: in charge +5 and +4, N276 and O225; in charge +3, O225; in charge −1, Al174. The energies and levels of such a charge include that rearrangement. In HSE06's charge +5 and +4 the stack has rebonded well beyond the defect, and an atom over 5 Å away has moved by over 1 Å. Its energy and levels include that rearrangement. In a cell of twice the area, charge −1 relaxed to other bonds, which is part of its change there. In HSE06's charge +5 and +4 the atoms that have moved or rebonded reach nearly or right across the cell, so that form may need its own periodic images. ", "HSE06": 1.4, "HISS": 2.13, "TASK": 0.4, "r²SCAN": 0.81}, {"member": "2.4 Å into the amorphous Al₂SiO₅ from interface 2, the N face, (000-1), of GaN under Al₂SiO₅ (at O180, which was bonded to one Al and one Si)", "note": "In HSE06 these atoms have left their sites in the clean stack, by up to 1.7 Å: in charge −1, N276 and O273. The energies and levels of such a charge include that rearrangement. The starts as nitrite, in charge +5, lay too high to count or didn't keep that charge at the defect, in HSE06 too. In a cell of twice the area, charge −1 relaxed to other bonds, which is part of its change there.", "HSE06": 2.29, "HISS": 2.78, "TASK": 1.91, "r²SCAN": 1.85}, {"member": "1.7 Å into the amorphous Al₂SiO₅ from interface 2, the N face, (000-1), of GaN under Al₂SiO₅ (at O186, which was bonded to two Al and one Si)", "note": "In HSE06 these two charges are never the lowest together. In r²SCAN the search found a lower electronic state for charge +3, whose energy is given without a relaxation of its own. In HSE06's charge +3, +2 and +1 the stack has rebonded well beyond the defect, and an atom over 5 Å away has moved by over 1 Å. Its energy and levels include that rearrangement. In HSE06's charge +3, +2 and +1 the defect's rebonding has left Si275 short of a bond, about 4 Å away and 1.1 Å into the amorphous Al₂SiO₅ from interface 2, the N face, (000-1), of GaN under Al₂SiO₅. A carrier on such an atom counts as staying at the defect, but the place given and the model of the images don't follow it there. ", "HSE06": 0.41, "HISS": 0.82, "TASK": -0.2, "r²SCAN": -0.11}, {"member": "1.1 Å into the amorphous Al₂SiO₅ from interface 2, the N face, (000-1), of GaN under Al₂SiO₅ (at O273, which was bonded to two Al and one Si)", "note": "In HSE06 these atoms have left their sites in the clean stack, by up to 1.9 Å: in charge +5, +4 and +3, N276, Al177 and Al243; in charge +2, Al177 and Al243. The energies and levels of such a charge include that rearrangement. In HSE06's charge +5, +4, +3 and +2 the stack has rebonded well beyond the defect, and an atom over 5 Å away has moved by over 1 Å. Its energy and levels include that rearrangement.", "HISS": 2.23, "TASK": 1.62, "r²SCAN": 1.5}]}, {"quantity": "the formation energy of charge +5, in eV, with atoms exchanged with their elements and the Fermi level at the valence edge of GaN", "methods_and_checks": ["Plane-wave PAW DFT, with waves that fade out about a cutoff of 510 eV and end at 561, the one k-point (¼, ¼, ¼) and 0.01 eV of Gaussian smearing. The meta-GGA r²SCAN and the screened hybrid HSE06 each relaxed all the atoms, at a fixed lattice. Each cell is a periodic stack of 200 to 350 atoms or so, and a charge's images are corrected for in a model of layered dielectrics. Each charge has the lowest form that a search found near that site with the charge kept at the defect. Where a level lies outside the stack's gap, one of its charges is only metastable, and may lie several eV over a form that gives its carrier to the bands. A layer's band edges are calculated apart, in the same functional on a k-mesh, and lined up by the potential at its inner atoms. They are the bulk material's, and lack a thin layer's confinement, though a monolayer's are those of the lone sheet. A crystal's have r²SCAN's shift from spin–orbit coupling, which nothing else has, and a glass's lie in the tails of its bands. Against 10 measured levels of dangling bonds at Si and SiC under SiO₂, HSE06 was 0.58 eV off on average (28% of the gap). That failed our check, as it did no better between like cases than predicting no change. On Si its +1/0 levels were on average 0.31 eV too low (28%), and its 0/−1 levels 0.13 eV too high (12%). On SiC those of a C adatom over a second-layer C, which may not be the measured centre, were 2.01 eV too high (62%). On the hollow site, which was tried afterwards, its +1/0 level was 0.43 eV too low (13%), and its 0/−1 level 0.92 eV too high (28%). Against 46 measured levels of main-group defects in bulk crystals, placed in the middle of such stacks' channels, HSE06 gave a value for 43, and was 0.13 eV off on average (7% of the gap). That missed our marks, but beat predicting no change between like cases. Against 24 measured levels of transition metals placed likewise, HSE06 was 0.18 eV off on average (13% of the gap). That passed our check. Against 9 measured levels in insulators, which are less surely assigned, HSE06 gave a value for 7, and was 0.54 eV off on average (8% of the insulator's calculated gap), mostly too low. That missed our marks, but beat predicting no change between like cases. Against 36 measured valence offsets at insulators, HSE06 was 0.73 eV off on average (36% of their size), mostly too low. That missed our marks, but beat predicting no change between like cases. HSE06's isotropic hyperfine couplings were a median of 22% from 9 measured ones. That missed our marks, but beat predicting no change between like cases."], "members": [{"member": "5.0 Å into the amorphous Al₂SiO₅ from interface 2, the N face, (000-1), of GaN under Al₂SiO₅ (at O216, which was bonded to three Al)", "note": "In HSE06 these atoms have left their sites in the clean stack, by up to 3.3 Å: in charge +5 and +4, N276 and O225; in charge +3, O225; in charge −1, Al174. The energies and levels of such a charge include that rearrangement. In HSE06's charge +5 and +4 the stack has rebonded well beyond the defect, and an atom over 5 Å away has moved by over 1 Å. Its energy and levels include that rearrangement. In a cell of twice the area, charge −1 relaxed to other bonds, which is part of its change there. In HSE06's charge +5 and +4 the atoms that have moved or rebonded reach nearly or right across the cell, so that form may need its own periodic images. "}, {"member": "1.1 Å into the amorphous Al₂SiO₅ from interface 2, the N face, (000-1), of GaN under Al₂SiO₅ (at O273, which was bonded to two Al and one Si)", "note": "In HSE06 these atoms have left their sites in the clean stack, by up to 1.9 Å: in charge +5, +4 and +3, N276, Al177 and Al243; in charge +2, Al177 and Al243. The energies and levels of such a charge include that rearrangement. In HSE06's charge +5, +4, +3 and +2 the stack has rebonded well beyond the defect, and an atom over 5 Å away has moved by over 1 Å. Its energy and levels include that rearrangement.", "r²SCAN": 4.0}]}, {"quantity": "the formation energy of charge +4, in eV, with atoms exchanged with their elements and the Fermi level at the valence edge of GaN", "methods_and_checks": ["Plane-wave PAW DFT, with waves that fade out about a cutoff of 510 eV and end at 561, the one k-point (¼, ¼, ¼) and 0.01 eV of Gaussian smearing. The meta-GGA r²SCAN and the screened hybrid HSE06 each relaxed all the atoms, at a fixed lattice. Each cell is a periodic stack of 200 to 350 atoms or so, and a charge's images are corrected for in a model of layered dielectrics. Each charge has the lowest form that a search found near that site with the charge kept at the defect. Where a level lies outside the stack's gap, one of its charges is only metastable, and may lie several eV over a form that gives its carrier to the bands. A layer's band edges are calculated apart, in the same functional on a k-mesh, and lined up by the potential at its inner atoms. They are the bulk material's, and lack a thin layer's confinement, though a monolayer's are those of the lone sheet. A crystal's have r²SCAN's shift from spin–orbit coupling, which nothing else has, and a glass's lie in the tails of its bands. Against 10 measured levels of dangling bonds at Si and SiC under SiO₂, HSE06 was 0.58 eV off on average (28% of the gap). That failed our check, as it did no better between like cases than predicting no change. On Si its +1/0 levels were on average 0.31 eV too low (28%), and its 0/−1 levels 0.13 eV too high (12%). On SiC those of a C adatom over a second-layer C, which may not be the measured centre, were 2.01 eV too high (62%). On the hollow site, which was tried afterwards, its +1/0 level was 0.43 eV too low (13%), and its 0/−1 level 0.92 eV too high (28%). Against 46 measured levels of main-group defects in bulk crystals, placed in the middle of such stacks' channels, HSE06 gave a value for 43, and was 0.13 eV off on average (7% of the gap). That missed our marks, but beat predicting no change between like cases. Against 24 measured levels of transition metals placed likewise, HSE06 was 0.18 eV off on average (13% of the gap). That passed our check. Against 9 measured levels in insulators, which are less surely assigned, HSE06 gave a value for 7, and was 0.54 eV off on average (8% of the insulator's calculated gap), mostly too low. That missed our marks, but beat predicting no change between like cases. Against 36 measured valence offsets at insulators, HSE06 was 0.73 eV off on average (36% of their size), mostly too low. That missed our marks, but beat predicting no change between like cases. HSE06's isotropic hyperfine couplings were a median of 22% from 9 measured ones. That missed our marks, but beat predicting no change between like cases."], "members": [{"member": "5.0 Å into the amorphous Al₂SiO₅ from interface 2, the N face, (000-1), of GaN under Al₂SiO₅ (at O216, which was bonded to three Al)", "note": "In HSE06 these atoms have left their sites in the clean stack, by up to 3.3 Å: in charge +5 and +4, N276 and O225; in charge +3, O225; in charge −1, Al174. The energies and levels of such a charge include that rearrangement. In HSE06's charge +5 and +4 the stack has rebonded well beyond the defect, and an atom over 5 Å away has moved by over 1 Å. Its energy and levels include that rearrangement. In a cell of twice the area, charge −1 relaxed to other bonds, which is part of its change there. In HSE06's charge +5 and +4 the atoms that have moved or rebonded reach nearly or right across the cell, so that form may need its own periodic images. ", "HSE06": 2.12, "HISS": 0.83}, {"member": "1.1 Å into the amorphous Al₂SiO₅ from interface 2, the N face, (000-1), of GaN under Al₂SiO₅ (at O273, which was bonded to two Al and one Si)", "note": "In HSE06 these atoms have left their sites in the clean stack, by up to 1.9 Å: in charge +5, +4 and +3, N276, Al177 and Al243; in charge +2, Al177 and Al243. The energies and levels of such a charge include that rearrangement. In HSE06's charge +5, +4, +3 and +2 the stack has rebonded well beyond the defect, and an atom over 5 Å away has moved by over 1 Å. Its energy and levels include that rearrangement.", "HSE06": 1.03, "HISS": -0.27, "r²SCAN": 3.52}], "agreement": {"margin": 0.05, "all methods": {"on_each_member's_sign": {"agree": 1, "disagree": 1}, "on_each_pair's_order": {"agree": 1, "disagree": 0}}, "HISS against HSE06": {"on_each_member's_sign": {"agree": 1, "disagree": 1}, "on_each_pair's_order": {"agree": 1, "disagree": 0}, "mean_absolute_difference_as_percent_of_the_mean_size": 82.2, "mean_absolute_difference_in_changes_between_members_as_percent_of_their_mean_size": 0.9}}}, {"quantity": "the formation energy of charge +3, in eV, with atoms exchanged with their elements and the Fermi level at the valence edge of GaN", "methods_and_checks": ["Plane-wave PAW DFT, with waves that fade out about a cutoff of 510 eV and end at 561, the one k-point (¼, ¼, ¼) and 0.01 eV of Gaussian smearing. The meta-GGA r²SCAN and the screened hybrid HSE06 each relaxed all the atoms, at a fixed lattice. Each cell is a periodic stack of 200 to 350 atoms or so, and a charge's images are corrected for in a model of layered dielectrics. Each charge has the lowest form that a search found near that site with the charge kept at the defect. Where a level lies outside the stack's gap, one of its charges is only metastable, and may lie several eV over a form that gives its carrier to the bands. A layer's band edges are calculated apart, in the same functional on a k-mesh, and lined up by the potential at its inner atoms. They are the bulk material's, and lack a thin layer's confinement, though a monolayer's are those of the lone sheet. A crystal's have r²SCAN's shift from spin–orbit coupling, which nothing else has, and a glass's lie in the tails of its bands. Against 10 measured levels of dangling bonds at Si and SiC under SiO₂, HSE06 was 0.58 eV off on average (28% of the gap). That failed our check, as it did no better between like cases than predicting no change. On Si its +1/0 levels were on average 0.31 eV too low (28%), and its 0/−1 levels 0.13 eV too high (12%). On SiC those of a C adatom over a second-layer C, which may not be the measured centre, were 2.01 eV too high (62%). On the hollow site, which was tried afterwards, its +1/0 level was 0.43 eV too low (13%), and its 0/−1 level 0.92 eV too high (28%). Against 46 measured levels of main-group defects in bulk crystals, placed in the middle of such stacks' channels, HSE06 gave a value for 43, and was 0.13 eV off on average (7% of the gap). That missed our marks, but beat predicting no change between like cases. Against 24 measured levels of transition metals placed likewise, HSE06 was 0.18 eV off on average (13% of the gap). That passed our check. Against 9 measured levels in insulators, which are less surely assigned, HSE06 gave a value for 7, and was 0.54 eV off on average (8% of the insulator's calculated gap), mostly too low. That missed our marks, but beat predicting no change between like cases. Against 36 measured valence offsets at insulators, HSE06 was 0.73 eV off on average (36% of their size), mostly too low. That missed our marks, but beat predicting no change between like cases. HSE06's isotropic hyperfine couplings were a median of 22% from 9 measured ones. That missed our marks, but beat predicting no change between like cases."], "members": [{"member": "5.0 Å into the amorphous Al₂SiO₅ from interface 2, the N face, (000-1), of GaN under Al₂SiO₅ (at O216, which was bonded to three Al)", "note": "In HSE06 these atoms have left their sites in the clean stack, by up to 3.3 Å: in charge +5 and +4, N276 and O225; in charge +3, O225; in charge −1, Al174. The energies and levels of such a charge include that rearrangement. In HSE06's charge +5 and +4 the stack has rebonded well beyond the defect, and an atom over 5 Å away has moved by over 1 Å. Its energy and levels include that rearrangement. In a cell of twice the area, charge −1 relaxed to other bonds, which is part of its change there. In HSE06's charge +5 and +4 the atoms that have moved or rebonded reach nearly or right across the cell, so that form may need its own periodic images. ", "HSE06": 3.47}, {"member": "2.4 Å into the amorphous Al₂SiO₅ from interface 2, the N face, (000-1), of GaN under Al₂SiO₅ (at O180, which was bonded to one Al and one Si)", "note": "In HSE06 these atoms have left their sites in the clean stack, by up to 1.7 Å: in charge −1, N276 and O273. The energies and levels of such a charge include that rearrangement. The starts as nitrite, in charge +5, lay too high to count or didn't keep that charge at the defect, in HSE06 too. In a cell of twice the area, charge −1 relaxed to other bonds, which is part of its change there.", "HSE06": 3.96, "HISS": 3.48}, {"member": "1.7 Å into the amorphous Al₂SiO₅ from interface 2, the N face, (000-1), of GaN under Al₂SiO₅ (at O186, which was bonded to two Al and one Si)", "note": "In r²SCAN the search found a lower electronic state for charge +3, whose energy is given without a relaxation of its own. In HSE06's charge +3, +2 and +1 the stack has rebonded well beyond the defect, and an atom over 5 Å away has moved by over 1 Å. Its energy and levels include that rearrangement. In HSE06's charge +3, +2 and +1 the defect's rebonding has left Si275 short of a bond, about 4 Å away and 1.1 Å into the amorphous Al₂SiO₅ from interface 2, the N face, (000-1), of GaN under Al₂SiO₅. A carrier on such an atom counts as staying at the defect, but the place given and the model of the images don't follow it there. "}, {"member": "1.1 Å into the amorphous Al₂SiO₅ from interface 2, the N face, (000-1), of GaN under Al₂SiO₅ (at O273, which was bonded to two Al and one Si)", "note": "In HSE06 these atoms have left their sites in the clean stack, by up to 1.9 Å: in charge +5, +4 and +3, N276, Al177 and Al243; in charge +2, Al177 and Al243. The energies and levels of such a charge include that rearrangement. In HSE06's charge +5, +4, +3 and +2 the stack has rebonded well beyond the defect, and an atom over 5 Å away has moved by over 1 Å. Its energy and levels include that rearrangement.", "HSE06": 1.69, "r²SCAN": 3.55}]}, {"quantity": "the formation energy of charge +2, in eV, with atoms exchanged with their elements and the Fermi level at the valence edge of GaN", "methods_and_checks": ["Plane-wave PAW DFT, with waves that fade out about a cutoff of 510 eV and end at 561, the one k-point (¼, ¼, ¼) and 0.01 eV of Gaussian smearing. The meta-GGA r²SCAN and the screened hybrid HSE06 each relaxed all the atoms, at a fixed lattice. Each cell is a periodic stack of 200 to 350 atoms or so, and a charge's images are corrected for in a model of layered dielectrics. Each charge has the lowest form that a search found near that site with the charge kept at the defect. Where a level lies outside the stack's gap, one of its charges is only metastable, and may lie several eV over a form that gives its carrier to the bands. A layer's band edges are calculated apart, in the same functional on a k-mesh, and lined up by the potential at its inner atoms. They are the bulk material's, and lack a thin layer's confinement, though a monolayer's are those of the lone sheet. A crystal's have r²SCAN's shift from spin–orbit coupling, which nothing else has, and a glass's lie in the tails of its bands. Against 10 measured levels of dangling bonds at Si and SiC under SiO₂, HSE06 was 0.58 eV off on average (28% of the gap). That failed our check, as it did no better between like cases than predicting no change. On Si its +1/0 levels were on average 0.31 eV too low (28%), and its 0/−1 levels 0.13 eV too high (12%). On SiC those of a C adatom over a second-layer C, which may not be the measured centre, were 2.01 eV too high (62%). On the hollow site, which was tried afterwards, its +1/0 level was 0.43 eV too low (13%), and its 0/−1 level 0.92 eV too high (28%). Against 46 measured levels of main-group defects in bulk crystals, placed in the middle of such stacks' channels, HSE06 gave a value for 43, and was 0.13 eV off on average (7% of the gap). That missed our marks, but beat predicting no change between like cases. Against 24 measured levels of transition metals placed likewise, HSE06 was 0.18 eV off on average (13% of the gap). That passed our check. Against 9 measured levels in insulators, which are less surely assigned, HSE06 gave a value for 7, and was 0.54 eV off on average (8% of the insulator's calculated gap), mostly too low. That missed our marks, but beat predicting no change between like cases. Against 36 measured valence offsets at insulators, HSE06 was 0.73 eV off on average (36% of their size), mostly too low. That missed our marks, but beat predicting no change between like cases. HSE06's isotropic hyperfine couplings were a median of 22% from 9 measured ones. That missed our marks, but beat predicting no change between like cases."], "members": [{"member": "5.0 Å into the amorphous Al₂SiO₅ from interface 2, the N face, (000-1), of GaN under Al₂SiO₅ (at O216, which was bonded to three Al)", "note": "In HSE06 these atoms have left their sites in the clean stack, by up to 3.3 Å: in charge +5 and +4, N276 and O225; in charge +3, O225; in charge −1, Al174. The energies and levels of such a charge include that rearrangement. In HSE06's charge +5 and +4 the stack has rebonded well beyond the defect, and an atom over 5 Å away has moved by over 1 Å. Its energy and levels include that rearrangement. In a cell of twice the area, charge −1 relaxed to other bonds, which is part of its change there. In HSE06's charge +5 and +4 the atoms that have moved or rebonded reach nearly or right across the cell, so that form may need its own periodic images. ", "HSE06": 3.38, "HISS": 2.75}, {"member": "2.4 Å into the amorphous Al₂SiO₅ from interface 2, the N face, (000-1), of GaN under Al₂SiO₅ (at O180, which was bonded to one Al and one Si)", "note": "In HSE06 these atoms have left their sites in the clean stack, by up to 1.7 Å: in charge −1, N276 and O273. The energies and levels of such a charge include that rearrangement. The starts as nitrite, in charge +5, lay too high to count or didn't keep that charge at the defect, in HSE06 too. In a cell of twice the area, charge −1 relaxed to other bonds, which is part of its change there.", "HSE06": 3.27, "HISS": 2.92, "r²SCAN": 4.52}, {"member": "1.7 Å into the amorphous Al₂SiO₅ from interface 2, the N face, (000-1), of GaN under Al₂SiO₅ (at O186, which was bonded to two Al and one Si)", "note": "In r²SCAN the search found a lower electronic state for charge +3, whose energy is given without a relaxation of its own. In HSE06's charge +3, +2 and +1 the stack has rebonded well beyond the defect, and an atom over 5 Å away has moved by over 1 Å. Its energy and levels include that rearrangement. In HSE06's charge +3, +2 and +1 the defect's rebonding has left Si275 short of a bond, about 4 Å away and 1.1 Å into the amorphous Al₂SiO₅ from interface 2, the N face, (000-1), of GaN under Al₂SiO₅. A carrier on such an atom counts as staying at the defect, but the place given and the model of the images don't follow it there. ", "HISS": 2.0}, {"member": "1.1 Å into the amorphous Al₂SiO₅ from interface 2, the N face, (000-1), of GaN under Al₂SiO₅ (at O273, which was bonded to two Al and one Si)", "note": "In HSE06 these atoms have left their sites in the clean stack, by up to 1.9 Å: in charge +5, +4 and +3, N276, Al177 and Al243; in charge +2, Al177 and Al243. The energies and levels of such a charge include that rearrangement. In HSE06's charge +5, +4, +3 and +2 the stack has rebonded well beyond the defect, and an atom over 5 Å away has moved by over 1 Å. Its energy and levels include that rearrangement."}]}, {"quantity": "the formation energy of charge +1, in eV, with atoms exchanged with their elements and the Fermi level at the valence edge of GaN", "methods_and_checks": ["Plane-wave PAW DFT, with waves that fade out about a cutoff of 510 eV and end at 561, the one k-point (¼, ¼, ¼) and 0.01 eV of Gaussian smearing. The meta-GGA r²SCAN and the screened hybrid HSE06 each relaxed all the atoms, at a fixed lattice. Each cell is a periodic stack of 200 to 350 atoms or so, and a charge's images are corrected for in a model of layered dielectrics. Each charge has the lowest form that a search found near that site with the charge kept at the defect. Where a level lies outside the stack's gap, one of its charges is only metastable, and may lie several eV over a form that gives its carrier to the bands. A layer's band edges are calculated apart, in the same functional on a k-mesh, and lined up by the potential at its inner atoms. They are the bulk material's, and lack a thin layer's confinement, though a monolayer's are those of the lone sheet. A crystal's have r²SCAN's shift from spin–orbit coupling, which nothing else has, and a glass's lie in the tails of its bands. Against 10 measured levels of dangling bonds at Si and SiC under SiO₂, HSE06 was 0.58 eV off on average (28% of the gap). That failed our check, as it did no better between like cases than predicting no change. On Si its +1/0 levels were on average 0.31 eV too low (28%), and its 0/−1 levels 0.13 eV too high (12%). On SiC those of a C adatom over a second-layer C, which may not be the measured centre, were 2.01 eV too high (62%). On the hollow site, which was tried afterwards, its +1/0 level was 0.43 eV too low (13%), and its 0/−1 level 0.92 eV too high (28%). Against 46 measured levels of main-group defects in bulk crystals, placed in the middle of such stacks' channels, HSE06 gave a value for 43, and was 0.13 eV off on average (7% of the gap). That missed our marks, but beat predicting no change between like cases. Against 24 measured levels of transition metals placed likewise, HSE06 was 0.18 eV off on average (13% of the gap). That passed our check. Against 9 measured levels in insulators, which are less surely assigned, HSE06 gave a value for 7, and was 0.54 eV off on average (8% of the insulator's calculated gap), mostly too low. That missed our marks, but beat predicting no change between like cases. Against 36 measured valence offsets at insulators, HSE06 was 0.73 eV off on average (36% of their size), mostly too low. That missed our marks, but beat predicting no change between like cases. HSE06's isotropic hyperfine couplings were a median of 22% from 9 measured ones. That missed our marks, but beat predicting no change between like cases."], "members": [{"member": "5.0 Å into the amorphous Al₂SiO₅ from interface 2, the N face, (000-1), of GaN under Al₂SiO₅ (at O216, which was bonded to three Al)", "note": "In HSE06 these atoms have left their sites in the clean stack, by up to 3.3 Å: in charge +5 and +4, N276 and O225; in charge +3, O225; in charge −1, Al174. The energies and levels of such a charge include that rearrangement. In HSE06's charge +5 and +4 the stack has rebonded well beyond the defect, and an atom over 5 Å away has moved by over 1 Å. Its energy and levels include that rearrangement. In a cell of twice the area, charge −1 relaxed to other bonds, which is part of its change there. In HSE06's charge +5 and +4 the atoms that have moved or rebonded reach nearly or right across the cell, so that form may need its own periodic images. ", "HSE06": 3.81, "HISS": 3.67, "r²SCAN": 4.53}, {"member": "2.4 Å into the amorphous Al₂SiO₅ from interface 2, the N face, (000-1), of GaN under Al₂SiO₅ (at O180, which was bonded to one Al and one Si)", "note": "In HSE06 these atoms have left their sites in the clean stack, by up to 1.7 Å: in charge −1, N276 and O273. The energies and levels of such a charge include that rearrangement. The starts as nitrite, in charge +5, lay too high to count or didn't keep that charge at the defect, in HSE06 too. In a cell of twice the area, charge −1 relaxed to other bonds, which is part of its change there.", "HSE06": 3.53, "HISS": 3.51, "r²SCAN": 4.24}, {"member": "1.7 Å into the amorphous Al₂SiO₅ from interface 2, the N face, (000-1), of GaN under Al₂SiO₅ (at O186, which was bonded to two Al and one Si)", "note": "In r²SCAN the search found a lower electronic state for charge +3, whose energy is given without a relaxation of its own. In HSE06's charge +3, +2 and +1 the stack has rebonded well beyond the defect, and an atom over 5 Å away has moved by over 1 Å. Its energy and levels include that rearrangement. In HSE06's charge +3, +2 and +1 the defect's rebonding has left Si275 short of a bond, about 4 Å away and 1.1 Å into the amorphous Al₂SiO₅ from interface 2, the N face, (000-1), of GaN under Al₂SiO₅. A carrier on such an atom counts as staying at the defect, but the place given and the model of the images don't follow it there. "}, {"member": "1.1 Å into the amorphous Al₂SiO₅ from interface 2, the N face, (000-1), of GaN under Al₂SiO₅ (at O273, which was bonded to two Al and one Si)", "note": "In HSE06 these atoms have left their sites in the clean stack, by up to 1.9 Å: in charge +5, +4 and +3, N276, Al177 and Al243; in charge +2, Al177 and Al243. The energies and levels of such a charge include that rearrangement. In HSE06's charge +5, +4, +3 and +2 the stack has rebonded well beyond the defect, and an atom over 5 Å away has moved by over 1 Å. Its energy and levels include that rearrangement.", "HSE06": 3.49, "HISS": 3.41, "r²SCAN": 4.12}]}, {"quantity": "the formation energy of charge 0, in eV, with atoms exchanged with their elements", "methods_and_checks": ["Plane-wave PAW DFT, with waves that fade out about a cutoff of 510 eV and end at 561, the one k-point (¼, ¼, ¼) and 0.01 eV of Gaussian smearing. The meta-GGA r²SCAN and the screened hybrid HSE06 each relaxed all the atoms, at a fixed lattice. Each cell is a periodic stack of 200 to 350 atoms or so, and a charge's images are corrected for in a model of layered dielectrics. Each charge has the lowest form that a search found near that site with the charge kept at the defect. Where a level lies outside the stack's gap, one of its charges is only metastable, and may lie several eV over a form that gives its carrier to the bands. A layer's band edges are calculated apart, in the same functional on a k-mesh, and lined up by the potential at its inner atoms. They are the bulk material's, and lack a thin layer's confinement, though a monolayer's are those of the lone sheet. A crystal's have r²SCAN's shift from spin–orbit coupling, which nothing else has, and a glass's lie in the tails of its bands. Against 10 measured levels of dangling bonds at Si and SiC under SiO₂, HSE06 was 0.58 eV off on average (28% of the gap). That failed our check, as it did no better between like cases than predicting no change. On Si its +1/0 levels were on average 0.31 eV too low (28%), and its 0/−1 levels 0.13 eV too high (12%). On SiC those of a C adatom over a second-layer C, which may not be the measured centre, were 2.01 eV too high (62%). On the hollow site, which was tried afterwards, its +1/0 level was 0.43 eV too low (13%), and its 0/−1 level 0.92 eV too high (28%). Against 46 measured levels of main-group defects in bulk crystals, placed in the middle of such stacks' channels, HSE06 gave a value for 43, and was 0.13 eV off on average (7% of the gap). That missed our marks, but beat predicting no change between like cases. Against 24 measured levels of transition metals placed likewise, HSE06 was 0.18 eV off on average (13% of the gap). That passed our check. Against 9 measured levels in insulators, which are less surely assigned, HSE06 gave a value for 7, and was 0.54 eV off on average (8% of the insulator's calculated gap), mostly too low. That missed our marks, but beat predicting no change between like cases. Against 36 measured valence offsets at insulators, HSE06 was 0.73 eV off on average (36% of their size), mostly too low. That missed our marks, but beat predicting no change between like cases. HSE06's isotropic hyperfine couplings were a median of 22% from 9 measured ones. That missed our marks, but beat predicting no change between like cases."], "members": [{"member": "5.0 Å into the amorphous Al₂SiO₅ from interface 2, the N face, (000-1), of GaN under Al₂SiO₅ (at O216, which was bonded to three Al)", "note": "In HSE06 these atoms have left their sites in the clean stack, by up to 3.3 Å: in charge +5 and +4, N276 and O225; in charge +3, O225; in charge −1, Al174. The energies and levels of such a charge include that rearrangement. In HSE06's charge +5 and +4 the stack has rebonded well beyond the defect, and an atom over 5 Å away has moved by over 1 Å. Its energy and levels include that rearrangement. In a cell of twice the area, charge −1 relaxed to other bonds, which is part of its change there. In HSE06's charge +5 and +4 the atoms that have moved or rebonded reach nearly or right across the cell, so that form may need its own periodic images. ", "HSE06": 4.97, "HISS": 5.01, "r²SCAN": 4.95}, {"member": "2.4 Å into the amorphous Al₂SiO₅ from interface 2, the N face, (000-1), of GaN under Al₂SiO₅ (at O180, which was bonded to one Al and one Si)", "note": "In HSE06 these atoms have left their sites in the clean stack, by up to 1.7 Å: in charge −1, N276 and O273. The energies and levels of such a charge include that rearrangement. The starts as nitrite, in charge +5, lay too high to count or didn't keep that charge at the defect, in HSE06 too. In a cell of twice the area, charge −1 relaxed to other bonds, which is part of its change there.", "HSE06": 5.23, "HISS": 5.32, "r²SCAN": 5.16}, {"member": "1.7 Å into the amorphous Al₂SiO₅ from interface 2, the N face, (000-1), of GaN under Al₂SiO₅ (at O186, which was bonded to two Al and one Si)", "note": "In r²SCAN the search found a lower electronic state for charge +3, whose energy is given without a relaxation of its own. In HSE06's charge +3, +2 and +1 the stack has rebonded well beyond the defect, and an atom over 5 Å away has moved by over 1 Å. Its energy and levels include that rearrangement. In HSE06's charge +3, +2 and +1 the defect's rebonding has left Si275 short of a bond, about 4 Å away and 1.1 Å into the amorphous Al₂SiO₅ from interface 2, the N face, (000-1), of GaN under Al₂SiO₅. A carrier on such an atom counts as staying at the defect, but the place given and the model of the images don't follow it there. ", "HSE06": 4.85, "HISS": 4.87, "r²SCAN": 4.79}, {"member": "1.1 Å into the amorphous Al₂SiO₅ from interface 2, the N face, (000-1), of GaN under Al₂SiO₅ (at O273, which was bonded to two Al and one Si)", "note": "In HSE06 these atoms have left their sites in the clean stack, by up to 1.9 Å: in charge +5, +4 and +3, N276, Al177 and Al243; in charge +2, Al177 and Al243. The energies and levels of such a charge include that rearrangement. In HSE06's charge +5, +4, +3 and +2 the stack has rebonded well beyond the defect, and an atom over 5 Å away has moved by over 1 Å. Its energy and levels include that rearrangement.", "HSE06": 5.06, "HISS": 5.21, "r²SCAN": 4.99}], "agreement": {"margin": 0.05, "all methods": {"on_each_member's_sign": {"agree": 4, "disagree": 0}, "on_each_pair's_order": {"agree": 5, "disagree": 0, "too_close_to_tell": 1}}, "HISS against HSE06": {"on_each_member's_sign": {"agree": 4, "disagree": 0}, "on_each_pair's_order": {"agree": 6, "disagree": 0}, "mean_difference": 0.075, "mean_absolute_difference_as_percent_of_the_mean_size": 1.5, "mean_absolute_difference_in_changes_between_members_as_percent_of_their_mean_size": 35.8}, "r²SCAN against HSE06": {"on_each_member's_sign": {"agree": 4, "disagree": 0}, "on_each_pair's_order": {"agree": 5, "disagree": 0, "too_close_to_tell": 1}, "mean_difference": -0.055, "mean_absolute_difference_as_percent_of_the_mean_size": 1.1, "mean_absolute_difference_in_changes_between_members_as_percent_of_their_mean_size": 13.0}}}, {"quantity": "the formation energy of charge −1, in eV, with atoms exchanged with their elements and the Fermi level at the valence edge of GaN", "methods_and_checks": ["Plane-wave PAW DFT, with waves that fade out about a cutoff of 510 eV and end at 561, the one k-point (¼, ¼, ¼) and 0.01 eV of Gaussian smearing. The meta-GGA r²SCAN and the screened hybrid HSE06 each relaxed all the atoms, at a fixed lattice. Each cell is a periodic stack of 200 to 350 atoms or so, and a charge's images are corrected for in a model of layered dielectrics. Each charge has the lowest form that a search found near that site with the charge kept at the defect. Where a level lies outside the stack's gap, one of its charges is only metastable, and may lie several eV over a form that gives its carrier to the bands. A layer's band edges are calculated apart, in the same functional on a k-mesh, and lined up by the potential at its inner atoms. They are the bulk material's, and lack a thin layer's confinement, though a monolayer's are those of the lone sheet. A crystal's have r²SCAN's shift from spin–orbit coupling, which nothing else has, and a glass's lie in the tails of its bands. Against 10 measured levels of dangling bonds at Si and SiC under SiO₂, HSE06 was 0.58 eV off on average (28% of the gap). That failed our check, as it did no better between like cases than predicting no change. On Si its +1/0 levels were on average 0.31 eV too low (28%), and its 0/−1 levels 0.13 eV too high (12%). On SiC those of a C adatom over a second-layer C, which may not be the measured centre, were 2.01 eV too high (62%). On the hollow site, which was tried afterwards, its +1/0 level was 0.43 eV too low (13%), and its 0/−1 level 0.92 eV too high (28%). Against 46 measured levels of main-group defects in bulk crystals, placed in the middle of such stacks' channels, HSE06 gave a value for 43, and was 0.13 eV off on average (7% of the gap). That missed our marks, but beat predicting no change between like cases. Against 24 measured levels of transition metals placed likewise, HSE06 was 0.18 eV off on average (13% of the gap). That passed our check. Against 9 measured levels in insulators, which are less surely assigned, HSE06 gave a value for 7, and was 0.54 eV off on average (8% of the insulator's calculated gap), mostly too low. That missed our marks, but beat predicting no change between like cases. Against 36 measured valence offsets at insulators, HSE06 was 0.73 eV off on average (36% of their size), mostly too low. That missed our marks, but beat predicting no change between like cases. HSE06's isotropic hyperfine couplings were a median of 22% from 9 measured ones. That missed our marks, but beat predicting no change between like cases."], "members": [{"member": "5.0 Å into the amorphous Al₂SiO₅ from interface 2, the N face, (000-1), of GaN under Al₂SiO₅ (at O216, which was bonded to three Al)", "note": "In HSE06 these atoms have left their sites in the clean stack, by up to 3.3 Å: in charge +5 and +4, N276 and O225; in charge +3, O225; in charge −1, Al174. The energies and levels of such a charge include that rearrangement. In HSE06's charge +5 and +4 the stack has rebonded well beyond the defect, and an atom over 5 Å away has moved by over 1 Å. Its energy and levels include that rearrangement. In a cell of twice the area, charge −1 relaxed to other bonds, which is part of its change there. In HSE06's charge +5 and +4 the atoms that have moved or rebonded reach nearly or right across the cell, so that form may need its own periodic images. ", "HSE06": 6.37, "HISS": 7.14, "r²SCAN": 5.76}, {"member": "2.4 Å into the amorphous Al₂SiO₅ from interface 2, the N face, (000-1), of GaN under Al₂SiO₅ (at O180, which was bonded to one Al and one Si)", "note": "In HSE06 these atoms have left their sites in the clean stack, by up to 1.7 Å: in charge −1, N276 and O273. The energies and levels of such a charge include that rearrangement. The starts as nitrite, in charge +5, lay too high to count or didn't keep that charge at the defect, in HSE06 too. In a cell of twice the area, charge −1 relaxed to other bonds, which is part of its change there.", "HSE06": 7.52, "HISS": 8.1, "r²SCAN": 7.01}, {"member": "1.7 Å into the amorphous Al₂SiO₅ from interface 2, the N face, (000-1), of GaN under Al₂SiO₅ (at O186, which was bonded to two Al and one Si)", "note": "In r²SCAN the search found a lower electronic state for charge +3, whose energy is given without a relaxation of its own. In HSE06's charge +3, +2 and +1 the stack has rebonded well beyond the defect, and an atom over 5 Å away has moved by over 1 Å. Its energy and levels include that rearrangement. In HSE06's charge +3, +2 and +1 the defect's rebonding has left Si275 short of a bond, about 4 Å away and 1.1 Å into the amorphous Al₂SiO₅ from interface 2, the N face, (000-1), of GaN under Al₂SiO₅. A carrier on such an atom counts as staying at the defect, but the place given and the model of the images don't follow it there. ", "HSE06": 5.26, "HISS": 5.69, "r²SCAN": 4.69}, {"member": "1.1 Å into the amorphous Al₂SiO₅ from interface 2, the N face, (000-1), of GaN under Al₂SiO₅ (at O273, which was bonded to two Al and one Si)", "note": "In HSE06 these atoms have left their sites in the clean stack, by up to 1.9 Å: in charge +5, +4 and +3, N276, Al177 and Al243; in charge +2, Al177 and Al243. The energies and levels of such a charge include that rearrangement. In HSE06's charge +5, +4, +3 and +2 the stack has rebonded well beyond the defect, and an atom over 5 Å away has moved by over 1 Å. Its energy and levels include that rearrangement.", "HSE06": 7.01, "HISS": 7.44, "r²SCAN": 6.5}], "agreement": {"margin": 0.05, "all methods": {"on_each_member's_sign": {"agree": 4, "disagree": 0}, "on_each_pair's_order": {"agree": 6, "disagree": 0}}, "HISS against HSE06": {"on_each_member's_sign": {"agree": 4, "disagree": 0}, "on_each_pair's_order": {"agree": 6, "disagree": 0}, "mean_difference": 0.553, "mean_absolute_difference_as_percent_of_the_mean_size": 8.4, "mean_absolute_difference_in_changes_between_members_as_percent_of_their_mean_size": 15.8}, "r²SCAN against HSE06": {"on_each_member's_sign": {"agree": 4, "disagree": 0}, "on_each_pair's_order": {"agree": 6, "disagree": 0}, "mean_difference": -0.55, "mean_absolute_difference_as_percent_of_the_mean_size": 8.4, "mean_absolute_difference_in_changes_between_members_as_percent_of_their_mean_size": 4.9}}}]}